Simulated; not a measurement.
{"formula": "SrLaAu", "space_group": "Cmcm", "property": "Mössbauer parameters", "of": {"nucleus": "197Au"}, "method": {"name": "r²SCAN", "program": "dft", "known_error": "Those of linear gold(I) were 11 to 38% too small, and those of square-planar gold(III) up to 1.9 mm/s off, most of all where the measured one is near zero."}, "notes": ["Spin–orbit coupling is left out, which can move the gradients at and beside Au. In our tests it moved some heavy elements' by next to nothing, and Bi's in Bi₂Se₃ by over half.", "The line was fitted to shifts from −1.47 to +2.45 mm/s, so one outside that range may be further off."], "structure": {"cell": {"a": 3.811, "b": 17.849, "c": 5.633}, "sites": [["Sr", "4c", 0, 0.0696, 0.25], ["La", "4c", 0, 0.7799, 0.25], ["Au", "4c", 0, 0.4151, 0.25]], "relaxed_in": "r²SCAN", "starting_structure": "a calculated one from the Alexandria database"}, "values": {"sites": {"Au": {"isomer_shift_mm_per_s": null, "quadrupole_splitting_mm_per_s": -1.67, "Vzz_1e21_V_per_m2": -15.3, "asymmetry": 0.42, "Vzz_axis": "along c"}}}, "ground_state": {"method": "r²SCAN", "program": "dft", "energy_above_hull_meV_per_atom": 96, "magnetic_order": "none"}, "notes_on_the_results": {"notes": ["The parameters are for atoms at rest. Velocities are for the γ ray of 77.3 keV. The splitting has the sign of eQVzz, for the ground level's tabulated quadrupole moment Q of +547 mb (Stone, IAEA, INDC(NDS)-0833, 2021).", "At Au the isomer shift comes out as +7.03 mm/s.", "By Löwdin's projections in the DFT code, Au's d orbitals hold 9.65 electrons, and dxy + dx²−y² − (dxz + dyz)/2 − dz² is −0.03, with z along the axis of Vzz. These counts move charge from anions to cations, so they compare only between sites with like neighbours, and to about 0.03 electron. A positive imbalance makes Vzz more positive, but uneven p orbitals, which aren't counted, often outweigh it.", "The isomer shift is against a source in Pt, from the density at the nucleus by a straight line that is fitted to the measured shifts of 12 sites. It misses those by nearly a fifth of their range, so the shift isn't given as a value."]}, "run_times": {"this_property": ["r²SCAN single point with electric field gradients (6 atoms, 2,304 k-points): 5.3 min on 4 vCPUs (Intel Xeon).", "r²SCAN single point with electric field gradients on a coarser k-mesh as a check (6 atoms, 960 k-points): 53 s on 4 vCPUs (Intel Xeon).", "r²SCAN single point (6 atoms, 450 k-points): 35 s on 4 vCPUs (Intel Xeon).", "Together these used 27 vCPU-minutes."]}}